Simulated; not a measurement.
{"molecule": "SnHMe3", "what": "How hydridotrimethyltin ionises, takes up an electron and breaks into ions, in the gas", "formula": "C3H10Sn", "ligands": {"Me": "methyl"}, "about": "Each species is calculated as one molecule in vacuum, in its lowest form found. Molecules are chosen to fill series, and some have never been made.", "series": ["The ions of MHMe3, in the gas", "The ions of SnMe3X, in the gas", "The ions of SnHX3, in the gas", "The ions of SnH₄₋ₙMeₙ, in the gas", "The ions of SnHMeₙ, in the gas", "Ions by the loss of H from MHMe3, in the gas", "Ions by the loss of X from SnMe3X, in the gas", "Ions by the loss of H from SnHX3, in the gas", "Ions by the loss of H from SnH₄₋ₙMeₙ, in the gas", "Ions by the loss of H from SnHMeₙ, in the gas", "Ions by the loss of Me from MHMe3, in the gas", "Ions by the loss of Me from SnMe3X, in the gas", "Ions by the loss of X from SnHX3, in the gas", "Ions by the loss of Me from SnH₄₋ₙMeₙ, in the gas", "Ions by the loss of Me from SnHMeₙ, in the gas"], "method": {"program": "PySCF 2.15.1, with density fitting. Our own code converges most of its orbitals, by direct minimisation, moves the atoms, and does some of its sums in a faster order.", "structures": "Relaxed in ωB97X-D3(BJ) and def2-TZVP (def2-SVP on C and H past 12 atoms), with core potentials beyond Kr, and with diffuse s and p functions for an anion. Differences of its forces gave the harmonic vibrations. Hirshfeld's charges and spins rest on spherical, spin-restricted Hartree–Fock atoms in their ground configurations, with fractional fillings.", "search": "A neutral's shapes, conformers and spins were searched with the learned potential OrbMol-v2, and then with DFT. Each ion was relaxed in its likely spins, first in def2-SVP, from the neutral's structure, from forms that the potential proposed and, with up to 8 atoms, from stretched and bent ones. It's the lowest form that any start reached, even if its bonds changed. Other isomers weren't searched for, and may lie lower.", "energies": "Differences of single points on those structures, with all electrons and scalar relativity (X2C), in x2c-TZVPPall with diffuse s, p and d functions (on H, x2c-TZVPall with a diffuse s). Each electronic state is the lowest found in ωB97X-D3(BJ), and the other methods start from it. Open shells are unrestricted, and so is a singlet where that was found to lower it. The main method is ωB97M-V, whose VV10 term is added after convergence, and B2GP-PLYP is a double hybrid. Each species has the spin that is lowest in ωB97M-V, unless all three other functionals put another lower. PBE0, and r²SCAN more so, tend to spread a hole or an extra electron too widely, which makes such ions too stable. An anion counts only if it holds its electron, in ωB97M-V and at its own structure, since the energy of one that doesn't depends on the basis.", "CCSD(T)": "On BHandHLYP's determinant of the same state, in x2c-QZVPPall with diffuse s to f functions (on H, x2c-TZVPPall with diffuse s and p). The empty orbitals are cut to the natural ones with fillings over about 10⁻⁴, and MP2 adds the rest. The valence is correlated, with the outer core of groups 1 to 12 and the filled d shell of groups 13 and 14. It isn't extrapolated to a complete basis.", "shared_terms": "Every method's value includes the same spin–orbit shift, from two-component X2C with Boettger's screening, in a split-valence basis, with 30% exact and 70% non-collinear Slater exchange, whose spin part is scaled where a transition metal's spin would otherwise change. In tests that scaling itself lowered a state by up to 0.14 eV (2% of an ionisation energy), and which states had it isn't recorded. The shift can also miss much of a degenerate level's lowering, which matters most in small radicals of heavy metals. Adiabatic values and thresholds are for 0 K, with the same unscaled zero-point energies. Vertical ones have none. An affinity is positive where the anion lies below the neutral.", "neutrals_whose_search_was_refined_in_PBE0-D3(BJ)_in_dft": ["SnHMe3", "SnMe3", "SnHMe2", "CH3"]}, "checks_against_measurements": ["On 58 measured vertical ionisation energies of main-group molecules (all closed-shell, and mostly halides, hydrides and organics), ωB97M-V is off by a mean of 0.14 eV (1.3%), which passes the limit of 3% that was set beforehand, as do its trends. It had no case like this one, so this counts as unchecked.", "On 34 measured adiabatic ionisation energies of main-group molecules (mostly small hydrides, halides and alkyls, and none of Ga, In, Sn or Zn), ωB97M-V is off by a mean of 0.16 eV (1.6%), which passes the limit of 3% that was set beforehand, as do its trends. It had no case like this one, so this counts as unchecked.", "On 16 measured thresholds of dissociative ionisation (of halomethanes, three hydrides and three carbonyls), ωB97M-V is off by a mean of 0.25 eV (2.1%), which passes the limit of 3% that was set beforehand, as do its trends. It had no case like this one, so this counts as unchecked.", "Vertical affinities and the other thresholds have no check of their own."], "check_of_the_search": "120 of these molecules, of up to 25 atoms, were drawn at random and calculated again from other starts, with twice the search. Of 63 main-group ones, 59 kept their ionisation energies and adiabatic affinity within 0.05 eV (about 0.5% of an ionisation energy), and in 1 a value changed by over 0.2 eV or only one search found the ion. Of 57 with a transition metal, 54 kept their ionisation energies and adiabatic affinity within 0.05 eV (about 0.5% of an ionisation energy), and in none a value changed by over 0.2 eV or only one search found the ion.", "check_in_a_second_code": "Psi4 1.11 repeated ωB97M-V's single points for 56 small molecules drawn at random, from its own first guess and with no search for the electronic state. Of 99 adiabatic ionisation energies and affinities, 88 agree within 0.02 eV (about 0.2% of an ionisation energy, or 1% of an affinity), and 9 differ by over 0.1 eV. In 8 of those Psi4's total energies are the higher, as they would be if it stopped in a higher state. The median difference is 0.3 meV. ", "ionisation": {"vertical_ionisation_energy": {"eV": {"ωB97M-V": 9.88, "PBE0-D3(BJ)": 9.65, "r²SCAN-D4": 9.49, "B2GP-PLYP-D3(BJ)": 9.81, "CCSD(T)": 9.93}, "agreement": "They agree on its sign, and span 0.44 eV (4% of ωB97M-V's).", "of_which_eV": {"spin–orbit": -0.08}}, "adiabatic_ionisation_energy": {"eV": {"ωB97M-V": 8.87, "PBE0-D3(BJ)": 8.75, "r²SCAN-D4": 8.65, "B2GP-PLYP-D3(BJ)": 8.81, "CCSD(T)": 8.95}, "agreement": "They agree on its sign, and span 0.30 eV (3% of ωB97M-V's).", "of_which_eV": {"zero-point": -0.07, "spin–orbit": 0.0}}, "the_ion's_relaxation_from_the_neutral's_structure_in_ωB97M-V_eV": -1.01, "the_orbital_that_is_emptied_in_ωB97M-V": {"percent_on": {"C 2p": 69, "Sn 5p": 19, "H 1s": 7}, "rms_radius_Å": 2.0, "without_that_electron_it_is_a": "doublet"}}, "attachment": {"notes": ["At the neutral's structure, SnHMe3⁻ isn't bound in these calculations, so no vertical affinity is given.", "No form of SnHMe3⁻ was found that holds its electron and lies less than 1 eV above SnHMe3, in ωB97X-D3(BJ) and without zero-point energy."]}, "breaking": {"a_threshold_is": "The least energy that an electron has to bring, for two parts at rest in their lowest forms. An ion can appear later than that, since no barrier or rate of breaking is calculated, and attachment happens only at the molecule's resonances, which aren't calculated either. A negative threshold means that the step gives out energy. To break a bond into neutrals or an ion pair, an electron usually has to excite the molecule first, which can take several eV more than the energy given. Only the breaks that are listed were calculated, and another, such as one within a ligand or the loss of H2 or HX, may need less.", "breaks": [{"parts": [{"species": "SnMe3", "name": "trimethyltin", "spins": {"SnMe3": "doublet", "SnMe3⁺": "singlet", "SnMe3⁻": "singlet"}, "in_ωB97M-V_eV": {"adiabatic ionisation energy": 6.3, "adiabatic electron affinity": 1.56}}, {"species": "H", "name": "hydrogen atom", "spins": {"H": "doublet", "H⁺": "singlet", "H⁻": "singlet"}, "in_ωB97M-V_eV": {"adiabatic ionisation energy": 13.45, "adiabatic electron affinity": 0.76}}], "thresholds": [{"bond dissociation energy at 0 K": "SnHMe3 → SnMe3 + H", "eV": {"ωB97M-V": 3.25, "PBE0-D3(BJ)": 3.12, "r²SCAN-D4": 3.12, "B2GP-PLYP-D3(BJ)": 3.16, "CCSD(T)": 3.27}, "agreement": "They agree on its sign, and span 0.15 eV (5% of ωB97M-V's).", "of_which_eV": {"zero-point": -0.21, "spin–orbit": 0.0}}, {"dissociative ionisation": "e⁻ + SnHMe3 → SnMe3⁺ + H + 2 e⁻", "eV": {"ωB97M-V": 9.55, "PBE0-D3(BJ)": 9.42, "r²SCAN-D4": 9.52, "B2GP-PLYP-D3(BJ)": 9.45, "CCSD(T)": 9.63}, "agreement": "They agree on its sign, and span 0.21 eV (2% of ωB97M-V's).", "of_which_eV": {"zero-point": -0.2, "spin–orbit": 0.0}, "dissociation_energy_of_SnHMe3⁺_into_these_in_ωB97M-V_eV": 0.68}, {"dissociative ionisation": "e⁻ + SnHMe3 → SnMe3 + H⁺ + 2 e⁻", "eV": {"ωB97M-V": 16.7, "PBE0-D3(BJ)": 16.76, "r²SCAN-D4": 16.72, "B2GP-PLYP-D3(BJ)": 16.74, "CCSD(T)": 16.87}, "agreement": "They agree on its sign, and span 0.17 eV (1% of ωB97M-V's).", "of_which_eV": {"zero-point": -0.21, "spin–orbit": 0.0}, "dissociation_energy_of_SnHMe3⁺_into_these_in_ωB97M-V_eV": 7.83}, {"dissociative attachment": "e⁻ + SnHMe3 → SnMe3⁻ + H", "eV": {"ωB97M-V": 1.69, "PBE0-D3(BJ)": 1.65, "r²SCAN-D4": 1.6, "B2GP-PLYP-D3(BJ)": 1.6, "CCSD(T)": 1.64}, "agreement": "They agree on its sign, and span 0.09 eV (5% of ωB97M-V's).", "of_which_eV": {"zero-point": -0.29, "spin–orbit": 0.0}}, {"dissociative attachment": "e⁻ + SnHMe3 → SnMe3 + H⁻", "eV": {"ωB97M-V": 2.48, "PBE0-D3(BJ)": 2.54, "r²SCAN-D4": 2.44, "B2GP-PLYP-D3(BJ)": 2.65, "CCSD(T)": 2.55}, "agreement": "They agree on its sign, and span 0.21 eV (8% of ωB97M-V's).", "of_which_eV": {"zero-point": -0.21, "spin–orbit": 0.0}}, {"ion pair": "e⁻ + SnHMe3 → SnMe3⁺ + H⁻ + e⁻", "eV": {"ωB97M-V": 8.79, "PBE0-D3(BJ)": 8.83, "r²SCAN-D4": 8.84, "B2GP-PLYP-D3(BJ)": 8.94, "CCSD(T)": 8.91}, "agreement": "They agree on its sign, and span 0.15 eV (2% of ωB97M-V's).", "of_which_eV": {"zero-point": -0.2, "spin–orbit": 0.0}}]}, {"parts": [{"species": "SnHMe2", "name": "hydridodimethyltin", "spins": {"SnHMe2": "doublet", "SnHMe2⁺": "singlet", "SnHMe2⁻": "singlet"}, "in_ωB97M-V_eV": {"adiabatic ionisation energy": 6.65, "adiabatic electron affinity": 1.6}}, {"species": "CH3", "name": "methyl radical", "spins": {"CH3": "doublet", "CH3⁺": "singlet", "CH3⁻": "singlet"}, "in_ωB97M-V_eV": {"adiabatic ionisation energy": 9.74, "adiabatic electron affinity": 0.05}}], "thresholds": [{"bond dissociation energy at 0 K": "SnHMe3 → SnHMe2 + CH3", "eV": {"ωB97M-V": 2.96, "PBE0-D3(BJ)": 2.87, "r²SCAN-D4": 2.68, "B2GP-PLYP-D3(BJ)": 2.9, "CCSD(T)": 2.98}, "agreement": "They agree on its sign, and span 0.30 eV (10% of ωB97M-V's).", "of_which_eV": {"zero-point": -0.2, "spin–orbit": 0.0}}, {"dissociative ionisation": "e⁻ + SnHMe3 → SnHMe2⁺ + CH3 + 2 e⁻", "eV": {"ωB97M-V": 9.62, "PBE0-D3(BJ)": 9.54, "r²SCAN-D4": 9.45, "B2GP-PLYP-D3(BJ)": 9.54, "CCSD(T)": 9.7}, "agreement": "They agree on its sign, and span 0.25 eV (3% of ωB97M-V's).", "of_which_eV": {"zero-point": -0.18, "spin–orbit": -0.01}, "dissociation_energy_of_SnHMe3⁺_into_these_in_ωB97M-V_eV": 0.75}, {"dissociative ionisation": "e⁻ + SnHMe3 → SnHMe2 + CH3⁺ + 2 e⁻", "eV": {"ωB97M-V": 12.7, "PBE0-D3(BJ)": 12.86, "r²SCAN-D4": 12.83, "B2GP-PLYP-D3(BJ)": 12.68, "CCSD(T)": 12.79}, "agreement": "They agree on its sign, and span 0.18 eV (1% of ωB97M-V's).", "of_which_eV": {"zero-point": -0.16, "spin–orbit": 0.0}, "dissociation_energy_of_SnHMe3⁺_into_these_in_ωB97M-V_eV": 3.83}, {"dissociative attachment": "e⁻ + SnHMe3 → SnHMe2⁻ + CH3", "eV": {"ωB97M-V": 1.36, "PBE0-D3(BJ)": 1.34, "r²SCAN-D4": 1.12, "B2GP-PLYP-D3(BJ)": 1.31, "CCSD(T)": 1.33}, "agreement": "They agree on its sign, and span 0.24 eV (18% of ωB97M-V's).", "of_which_eV": {"zero-point": -0.27, "spin–orbit": 0.0}}, {"dissociative attachment": "e⁻ + SnHMe3 → SnHMe2 + CH3⁻", "eV": {"ωB97M-V": 2.91, "PBE0-D3(BJ)": 2.95, "r²SCAN-D4": 2.81, "B2GP-PLYP-D3(BJ)": 2.95, "CCSD(T)": 2.93}, "agreement": "They agree on its sign, and span 0.14 eV (5% of ωB97M-V's).", "of_which_eV": {"zero-point": -0.23, "spin–orbit": 0.0}}, {"ion pair": "e⁻ + SnHMe3 → SnHMe2⁺ + CH3⁻ + e⁻", "eV": {"ωB97M-V": 9.57, "PBE0-D3(BJ)": 9.61, "r²SCAN-D4": 9.58, "B2GP-PLYP-D3(BJ)": 9.59, "CCSD(T)": 9.64}, "agreement": "They agree on its sign, and span 0.07 eV (1% of ωB97M-V's).", "of_which_eV": {"zero-point": -0.21, "spin–orbit": -0.01}}]}], "notes": ["In ωB97M-V the lowest dissociative ionisation here is e⁻ + SnHMe3 → SnMe3⁺ + H + 2 e⁻, at 9.55 eV. Another is lower in r²SCAN-D4.", "In ωB97M-V the lowest dissociative attachment here is e⁻ + SnHMe3 → SnHMe2⁻ + CH3, at 1.36 eV. It's the lowest in the other methods too."]}, "structures": [{"species": "SnHMe3", "spin": "singlet", "in_ωB97X-D3(BJ)": {"parts": [{"part": "Sn", "count": 1, "Hirshfeld_charge_e": 0.47}, {"part": "H", "count": 1, "distances_Å": {"Sn–H": 1.716}, "Hirshfeld_charge_e": -0.11}, {"part": "Me", "count": 3, "distances_Å": {"Sn–C": 2.135}, "Hirshfeld_charge_e": -0.12}], "angles_degrees": {"C–Sn–C": [109, 110], "C–Sn–H": [109, 110]}, "zero_point_energy_eV": 3.142, "atoms_Å": "Sn 0.000 0.000 0.000; H -1.038 -1.274 0.493; C 1.774 -0.818 -0.860; H 2.449 -0.010 -1.180; H 1.533 -1.436 -1.738; H 2.306 -1.446 -0.130; C -0.998 1.211 -1.447; H -1.917 1.644 -1.025; H -0.344 2.034 -1.771; H -1.270 0.616 -2.332; C 0.513 1.192 1.695; H -0.387 1.626 2.155; H 1.033 0.587 2.453; H 1.178 2.015 1.392"}}, {"species": "SnHMe3⁺", "spin": "doublet", "⟨S²⟩_in_ωB97M-V": 0.75, "starts_relaxed": {"by the learned potential": 20, "by DFT": 2}, "in_ωB97X-D3(BJ)": {"parts": [{"part": "Sn", "count": 1, "Hirshfeld_charge_e": 0.68, "Hirshfeld_spin": 0.18}, {"part": "H", "count": 1, "distances_Å": {"Sn–H": 1.694}, "Hirshfeld_charge_e": -0.04, "Hirshfeld_spin": 0.01}, {"part": "Me", "count": 2, "distances_Å": {"Sn–C": 2.1}, "Hirshfeld_charge_e": 0.03, "Hirshfeld_spin": 0.04}, {"part": "Me", "count": 1, "distances_Å": {"Sn–C": 2.519}, "Hirshfeld_charge_e": 0.3, "Hirshfeld_spin": 0.74}], "angles_degrees": {"C–Sn–C": [97, 121], "C–Sn–H": [94, 118]}, "zero_point_energy_eV": 3.07, "atoms_Å": "Sn 0.000 0.000 0.000; H -1.325 -1.042 0.164; C 1.606 -0.628 -1.198; H 2.237 0.227 -1.478; H 1.240 -1.143 -2.097; H 2.210 -1.337 -0.609; C -1.107 1.448 -1.740; H -1.958 1.763 -1.126; H -0.286 2.156 -1.898; H -1.265 0.658 -2.484; C 0.252 1.508 1.440; H -0.718 1.942 1.719; H 0.702 1.049 2.335; H 0.926 2.290 1.065"}}], "run_times": ["ωB97X-D3(BJ) relaxations of a neutral species, with its vibrations, and its single points in four functionals and with spin–orbit coupling, and its ions at that structure, its Hartree–Fock orbitals and its dipole in small fields, in PySCF, 5 runs (1 to 14 atoms): 6 to 539 s each on 4 vCPUs (AMD EPYC).", "CCSD(T) in a quadruple-zeta basis, in PySCF, 9 runs (13 to 14 atoms): 121 to 1,216 s each on 16 vCPUs (AMD EPYC, Intel Xeon).", "search over the ions' shapes, conformers and spins, with the learned potential OrbMol-v2, 4 runs (4 to 14 atoms): 24 to 55 s each on 4 vCPUs (AMD EPYC).", "ωB97X-D3(BJ) relaxations of a cation, with its vibrations, and its single points in four functionals and with spin–orbit coupling, in PySCF, 5 runs (1 to 14 atoms): 4 to 480 s each on 4 vCPUs (AMD EPYC, Intel Xeon).", "ωB97X-D3(BJ) relaxations of an anion, in PySCF (14 atoms): 189 s on 4 vCPUs (AMD EPYC).", "ωB97X-D3(BJ) relaxations of an anion, with its vibrations, and its single points in four functionals and with spin–orbit coupling, in PySCF, 4 runs (1 to 13 atoms): 4 to 495 s each on 4 vCPUs (AMD EPYC).", "CCSD(T) in a quadruple-zeta basis, in PySCF, 6 runs (1 to 4 atoms): 4 to 14 s each on 4 vCPUs (AMD EPYC).", "CCSD(T) in a quadruple-zeta basis, in PySCF, 6 runs (10 atoms): 67 to 469 s each on 8 vCPUs (AMD EPYC)."]}